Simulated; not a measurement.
{"formula": "IrPd2Pt6", "space_group": "C2/m", "property": "plasma frequency and Fermi velocity", "method": {"name": "r²SCAN", "program": "The DFT code and BoltzTraP2 26.3.1", "known_error": "In our tests on 28 metals, its plasma frequencies missed the measured ones by 13% in the median and were mostly too high, most of all in the magnets Fe and FeSn, at 1.7 and 2.6 times the measured."}, "notes": ["BoltzTraP2 interpolated the bands from 9275 irreducible k-points. The sums over the Fermi surface are at 300 K, without spin–orbit coupling. The plasma frequency is Drude's, unscreened. All electrons are taken to have one mean free path λ, which isn't calculated. Correlations that make electrons heavier are left out.", "These are the figures of the magnetic order that is given, and can change much with that order."], "caution": "The crystal's structure or ground state is in some doubt; see the notes after the results.", "structure": {"cell": {"a": 14.382, "b": 2.77, "c": 8.333, "beta": 125.18}, "sites": [["Ir", "2a", 0, 0, 0], ["Pd", "4i", 0.3341, 0, 0.9997], ["Pt", "4i", 0.0014, 0, 0.6698], ["Pt", "4i", 0.3331, 0, 0.3323], ["Pt", "4i", 0.336, 0, 0.6727]], "relaxed_in": "r²SCAN", "starting_structure": "a calculated one from the Alexandria database"}, "values": {"plasma_frequency_eV": 6.18, "rms_fermi_velocity_1e5_m_per_s": 3.59, "resistivity_times_mean_free_path_1e-16_ohm_m2": 5.29, "lowest_plasma_frequency_eV": 5.83, "highest_plasma_frequency_eV": 6.54, "resistivity_times_mean_free_path_along_best_axis_1e-16_ohm_m2": 4.66, "resistivity_times_mean_free_path_along_worst_axis_1e-16_ohm_m2": 5.93, "spin_polarisation_of_current_percent": 1}, "ground_state": {"method": "r²SCAN", "program": "dft", "energy_above_hull_meV_per_atom": 56, "magnetic_order": "ferromagnetic", "kind_of_order_is_decided_in_this_method": false}, "notes_on_the_results": {"notes": ["The plasma frequency is 6.54 eV along b, 6.15 at 9° from a and 5.83 at 9° from the normal to the ab plane, with a root mean square of 6.18.", "The resistivity times λ is 4.66 × 10⁻¹⁶ Ω m² along b, 5.43 at 10° from a and 5.93 at 10° from the normal to the ab plane, with a harmonic mean of 5.29.", "The mean plasma frequency is 4.40 eV for the majority spin and 4.34 eV for the minority spin, which add in squares. In these sums the two spins have 0.81 and 0.90 states per eV and atom, with root-mean-square velocities of 3.71 and 3.47 × 10⁵ m/s. With one relaxation time, the current's spin polarisation is 1%, in favour of the majority spin.", "The remaining notes are on the crystal's structure and ground state.", "The magnetic order is undecided, since the lowest states are too close to rank with confidence. DFT often gives a metal weak moments that the real one lacks, so this one's may not be real.", "The moments vanish in a run with spin–orbit coupling, so the magnetic order that is given may exist only without it."]}, "run_times": {"this_property": ["r²SCAN single point with band energies, 39 runs (9 atoms, 648 k-points, spin-polarised): from 30 s (bands at 422 k-points) to 52 s (bands at 320 k-points) on 16 vCPUs (AMD EPYC), summing to 25 min.", "BoltzTraP2, band interpolation and Boltzmann transport, 4 runs (9 atoms, 35 bands): from 19 s (157 irreducible k-points) to 86 s (3,162 irreducible k-points) on 4 vCPUs (Intel Xeon), summing to 2.7 min.", "BoltzTraP2, band interpolation and Boltzmann transport (9 atoms, 35 bands, 9,275 irreducible k-points): 7.0 min on 32 vCPUs (AMD EPYC).", "Together these used 11 vCPU-hours."]}}